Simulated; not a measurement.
{"material": "amorphous Sn₃₄Al₃₂In₂₀Ga₁₄ oxide", "nominal_atomic_percent": {"Al": 11.99, "Ga": 5.24, "In": 7.49, "O": 62.55, "Sn": 12.73}, "how_its_cells_were_made": "The learned potential PET-MAD-S 1.6 cooled 6 melts of about 99 atoms (starting temperature 3300 to 3800 K) at 73 to 85 K/ps, with its pressure corrected to DFT's, to 45% of their starting temperature, and then to 300 K in a few ps. VASP, in r²SCAN+rVV10 without spin, then relaxed each glass's atoms and volume at 0 K. Springs kept the hot anions from pairing. So fast a quench leaves more disorder than a real glass has, and the composition may really crystallise or unmix.", "cell": "Number 4 of 6. One cell's values scatter about the glass's.", "atoms_in_the_cell": {"Al": 12, "Ga": 5, "In": 7, "O": 62, "Sn": 13}, "structure": {"method": "A learned potential's quench, last relaxed in r²SCAN+rVV10 by our DFT code.", "cubic_cell_side_angstrom": 10.587, "positions_angstrom": {"Al": [[2.17, 9.09, 7.38], [7.52, 9.17, 2.69], [6.99, 7.62, 0.54], [8.3, 7.81, 8.69], [4.39, 6.08, 0.96], [8.9, 1.31, 1.86], [2.99, 10.29, 4.11], [0.86, 4.69, 5.66], [1.82, 5.19, 1.5], [0.68, 3.8, 8.47], [8.92, 5.14, 0.11], [7.56, 8.39, 5.53]], "Ga": [[10.32, 7.6, 6.49], [8.96, 2.57, 9.61], [3.49, 2.7, 6.33], [9.55, 4.21, 3.08], [3.86, 4.79, 4.05]], "In": [[0.03, 10.34, 9.79], [4.09, 9.47, 1.58], [5.75, 2.14, 4.11], [10.23, 10.44, 4.18], [6.89, 5.74, 3.23], [4.46, 8.41, 9.1], [6.54, 0.04, 10.06]], "O": [[9.29, 9.0, 5.86], [5.4, 5.56, 4.8], [7.52, 7.85, 3.86], [5.1, 1.65, 6.34], [9.17, 1.05, 0.09], [7.72, 7.28, 7.05], [3.86, 9.43, 7.28], [2.92, 1.3, 7.6], [9.75, 1.12, 5.91], [0.09, 2.04, 8.46], [1.7, 3.22, 6.43], [7.64, 3.78, 10.45], [0.15, 8.56, 3.39], [2.6, 5.84, 0.01], [4.11, 7.76, 0.49], [2.38, 8.15, 8.82], [4.66, 6.49, 8.17], [5.85, 3.69, 2.66], [1.08, 6.36, 2.59], [8.59, 2.89, 2.39], [10.0, 4.07, 9.73], [7.22, 10.2, 5.51], [0.1, 1.01, 2.41], [6.73, 1.32, 1.07], [4.9, 4.76, 10.41], [8.43, 8.37, 1.37], [1.71, 0.82, 10.5], [8.3, 5.01, 4.44], [10.46, 3.64, 4.56], [1.68, 0.32, 5.11], [8.11, 6.61, 10.03], [4.45, 4.01, 7.31], [6.09, 6.42, 1.49], [3.82, 3.01, 4.49], [3.1, 8.56, 3.67], [4.71, 0.13, 4.37], [1.61, 5.45, 8.19], [8.89, 5.62, 1.96], [10.06, 7.36, 8.28], [3.76, 2.32, 0.87], [5.39, 2.24, 9.32], [0.84, 10.12, 7.82], [2.35, 3.31, 9.27], [6.16, 9.21, 1.58], [5.75, 8.13, 5.88], [1.5, 8.2, 6.08], [4.36, 10.35, 10.12], [6.46, 0.03, 7.92], [0.46, 8.54, 0.22], [8.07, 2.09, 8.03], [0.06, 5.99, 0.38], [8.39, 0.04, 3.03], [6.6, 8.47, 9.58], [2.86, 0.29, 2.47], [1.13, 3.64, 1.87], [3.5, 5.35, 2.33], [10.18, 4.39, 7.04], [7.27, 2.46, 5.55], [2.4, 5.49, 4.97], [0.06, 6.3, 5.26], [7.1, 4.6, 7.16], [8.8, 9.65, 8.73]], "Sn": [[1.03, 6.94, 9.53], [8.72, 3.77, 5.89], [3.38, 1.54, 9.58], [1.64, 7.3, 4.26], [1.81, 1.8, 1.67], [8.38, 0.19, 7.09], [5.92, 6.22, 6.65], [3.5, 4.91, 8.91], [10.17, 7.48, 1.76], [0.99, 1.29, 6.84], [6.22, 2.81, 7.54], [5.34, 10.16, 6.24], [5.85, 3.12, 0.69]]}}, "density": {"method": "The volume that VASP's r²SCAN+rVV10 gave after the learned potential's quench.", "known_error": "It was 4% from the measured density (root mean square) in 45 oxide glasses and dense films.", "g_per_cm3": 5.61}, "thermal_conductivity": {"method": "Calculated by the harmonic theory of Allen and Feldman, in r²SCAN+rVV10 without spin, by our plane-wave PAW DFT code. That relaxed the cell's atoms again at its volume, to 0.003 eV/Å, and found its force constants by perturbation theory, at 500 eV and Γ. They were interpolated to 4×4×4 wavevectors, with the long-ranged forces of the Born charges. A mode's diffusivity sums its couplings to the others by the heat flux, and we gave that sum's delta function a Gaussian's standard deviation of 1.3 meV, which is four spacings of the lower half of the modes. The modes have Bose–Einstein statistics, and the structure is frozen at every temperature. Anharmonicity, the long free paths of sound waves, any electrons' heat and a film's interfaces are left out.", "known_error": "It usually reads low, and it failed its check on films. For about 55 bulk oxide glasses at room temperature, it gave a median 0.8 of the measured value, and 0.65 to 1.1 for eight in ten. About a quarter of those were measured as diffusivities, which we multiplied by our own heat capacities. For 19 oxide and nitride films the median was 0.8 too, but that range was 0.5 to 1.6, and it predicted the changes between one laboratory's films no better than assuming none. In–Zn and In–Ga–Zn oxides read 0.45 to 0.75, and no oxide of Hf or Zr could be checked. Other temperatures are nearly unchecked, and the cold values can be much lower still, as Si₃N₄'s was at 100 K.", "at_300_k_w_per_m_k": 0.833, "along_x_y_and_z_at_300_k_w_per_m_k": [0.868, 0.793, 0.839], "by_temperature_w_per_m_k": {"100 K": 0.41, "150 K": 0.571, "200 K": 0.688, "250 K": 0.773, "300 K": 0.833, "400 K": 0.909, "500 K": 0.951, "600 K": 0.977}}, "dielectric_response": {"method": "Perturbation theory in r²SCAN+rVV10 by our DFT code, on a shifted 2×2×2 mesh, with the ions' part from the harmonic modes at Γ. One soft mode can dominate that part in a cell.", "known_error": "These weren't themselves checked against measurements. In 356 oxide cells both constants were a median 2% above those of a method in VASP, whose static constant erred by about 25% against measured oxides. That one was 1.6 to 1.8 times too high for five of nine films with much La or Zr, and only 0.4 to 0.6 of the four highest measured constants, those of Nb₂O₅, SrTa₂O₆, LaLuO₃ and a bismuth borate.", "electronic_dielectric_constant": 3.8, "static_dielectric_constant": 14.9, "mean_born_charges_e": {"Al": 2.91, "Ga": 2.95, "In": 3.34, "O": -2.02, "Sn": 4.0}}, "run_times": ["r²SCAN+rVV10 relaxation, perturbation theory with a field and Allen–Feldman sums in our DFT code (99 atoms): 551 s on 16 vCPUs (AMD EPYC)."]}